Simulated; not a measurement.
{"formula": "KAgCdSe2", "space_group": "Cmme", "property": "refractive index and optical absorption", "method": {"name": "r²SCAN+rVV10 by independent particles, moved to HSE06's gap, without excitons, local fields, phonons or spin–orbit coupling", "program": "dft", "known_error": "In our tests on 54 crystals with direct gaps over 1.2 eV, it missed the refractive index measured below the gap by 3% on average, while Abbe numbers were about a quarter too high, and absorption near the edge was often only half the measured."}, "notes": ["The onsets share the error of HSE06's gap. In our tests on 80 compounds of Cu or Ag, HSE06 missed the measured gap by 0.35 eV on average, and was usually too narrow.", "The remaining notes are on the crystal's structure and ground state.", "r²SCAN+rVV10 puts Cu's and Ag's filled d levels too high, so such a compound's gap is typically 0.6 to 1.1 eV too narrow, and can close."], "values": {"refractive_index_at_long_wavelengths": 2.37, "electronic_permittivity": 5.63, "refractive_index_at_589_nm": 2.55, "refractive_index_at_589_nm_by_polarisation": {"along a": 2.5, "along b": 2.68, "along c": 2.47}, "birefringence_at_long_wavelengths": 0.134, "birefringence_at_589_nm": 0.213, "abbe_number": null, "onset_of_direct_absorption_at_1_per_μm_eV": 2.85, "onset_above_band_gap_eV": 0.67, "onset_of_direct_absorption_at_10_per_μm_eV": 3.26, "direct_absorption_at_589_nm_per_μm": 0, "efficiency_of_an_ideal_solar_cell_0.5_μm_thick_by_direct_absorption_percent": 6.1}, "structure": {"cell": {"a": 6.271, "b": 14.329, "c": 6.095}, "sites": [["K", "4g", 0, 0.25, 0.2385], ["Ag", "4c", 0, 0, 0], ["Cd", "4b", 0.25, 0, 0.5], ["Se", "8m", 0, 0.1235, 0.7173]], "relaxed_in": "r²SCAN+rVV10", "starting_structure": "a calculated one, made by putting other elements into a structure from the Materials Project or the Crystallography Open Database and relaxing it with the learned potential PET-OMat"}, "ground_state": {"method": "r²SCAN+rVV10", "program": "dft", "energy_above_hull_meV_per_atom": 41, "magnetic_order": "none"}, "notes_on_the_results": {"notes": ["Every transition is moved up by 0.52 eV, which makes the least direct gap 2.41 eV, as in HSE06. The band gap in HSE06 is 2.18 eV, and without phonons nothing is absorbed between the two.", "The transition across r²SCAN+rVV10's least direct gap, at Γ, is forbidden or nearly so: its Kane energy 2|p|²/m is under 0.01 eV. The first transition at that point whose mean Kane energy is 1 eV or more lies 0.54 eV higher.", "Direct absorption that is under 1 per μm, but can still matter in a thick piece, begins at the least direct gap of 2.41 eV.", "Some polarisation reaches 1 per μm at 2.68 eV, and at 3.20 eV all of them do, a spread of 0.52 eV. By axis, it is first reached at 2.96 eV along a, 2.68 eV along b and 3.20 eV along c.", "Up to 9 eV, the mean ε₂, smoothed by 0.1 eV, has peaks of 10 at 4.8 eV and 7.5 at 6.4 eV.", "The mean index rises by 0.1821 from 656 to 486 nm, for an Abbe number of 8.5, which doesn't count, since the crystal absorbs at or near those wavelengths.", "Sunlight (AM1.5G) offers 10.9 mA/cm² above the band gap of 2.18 eV, of which a film 500 nm thick on a mirror, with no reflection at its front, absorbs 3.6 by direct transitions. With only the radiative loss of a perfect absorber with that gap, a film's efficiency would be 6.1%."]}, "run_times": {"this_property": ["HSE06 single point with band energies (10 atoms, 36 k-points, bands at 3 k-points): 25 s on 16 vCPUs (Intel Xeon).", "r²SCAN+rVV10 single point with independent-particle optics (10 atoms, 64 k-points, 32-point k-mesh for the optics, 130 bands, k·p interpolation between the k-points): 2.1 min on 4 vCPUs (Intel Xeon).", "r²SCAN+rVV10 single point with independent-particle optics (10 atoms, 64 k-points, 1 k-point for the optics, 19 empty bands): 48 s on 4 vCPUs (Intel Xeon).", "Together these used 18 vCPU-minutes."]}}